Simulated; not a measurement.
{"formula": "Tl2Ge2S5", "space_group": "C2/c", "property": "spin–orbit splittings at the band edges", "method": {"name": "r²SCAN with spin–orbit coupling", "program": "dft", "known_error": "In our tests on 11 semiconductors with no atom heavier than tellurium, r²SCAN's split-off energies were typically 5% under the measured ones (in Carrier and Wei, arXiv:cond-mat/0403409), while its gaps are usually too narrow, and its spin splittings have had only one test against measurement (Sakano et al., arXiv:1205.3005)."}, "notes": ["The bands, and so the gap, were made self-consistent with spin–orbit coupling, with no atom moved.", "The crystal has an inversion, which with time reversal keeps every level twofold, so no band's spins are split.", "Coordinates of k are in the reciprocal axes of the conventional cell.", "The remaining notes are on the crystal's structure and ground state.", "The gap in r²SCAN+rVV10 is typically 20 to 30% too narrow, by our tests."], "caution": "The crystal's structure or ground state is in some doubt; see the notes after the results.", "values": {"r²SCAN_gap_without_the_coupling_eV": 2.29, "r²SCAN_gap_with_the_coupling_eV": 2.21, "valence_top_at": "near k = (0.1, 0, 0.26)", "conduction_bottom_at": "zone-boundary point k = (0.5, 0.5, −0.5)", "valence_spin_splitting_meV": 0, "valence_spin_splitting_coefficient_α_eV_Å": 0, "conduction_spin_splitting_meV": 0, "conduction_spin_splitting_coefficient_α_eV_Å": 0}, "measured": ["Measured on Tl2Ge2S5 (phase not stated): band gap 2.6 eV."], "structure": {"cell": {"a": 14.975, "b": 14.955, "c": 8.754, "beta": 107.13}, "sites": [["Tl", "8f", 0.1375, 0.0637, 0.1087], ["Tl", "8f", 0.1705, 0.3697, 0.394], ["Ge", "8f", 0.0678, 0.2027, 0.6125], ["Ge", "8f", 0.1076, 0.3736, 0.9104], ["S", "4e", 0, 0.5368, 0.25], ["S", "4e", 0, 0.8894, 0.25], ["S", "8f", 0.0438, 0.2849, 0.0554], ["S", "8f", 0.1205, 0.1221, 0.4572], ["S", "8f", 0.18, 0.2873, 0.7714], ["S", "8f", 0.2139, 0.4535, 0.0718]], "relaxed_in": "r²SCAN+rVV10", "starting_structure": "a measured one from the Crystallography Open Database"}, "ground_state": {"method": "r²SCAN+rVV10", "program": "dft", "energy_above_hull_meV_per_atom": 0, "magnetic_order": "none"}, "notes_on_the_results": {"notes": ["Without the coupling, neither edge is a threefold level that lies clear of the other bands, so no split-off energy is given.", "The remaining notes are on the crystal's structure and ground state.", "Learned potentials relaxed some other structures of this formula and put them higher, and DFT didn't calculate them, so one may still be lower."]}, "run_times": {"this_property": ["r²SCAN single point (36 atoms, 12 k-points): 35 s on 4 vCPUs (Intel Xeon).", "r²SCAN single point (36 atoms, 45 k-points): 18 s on 16 vCPUs (AMD EPYC).", "r²SCAN single point with band energies, 2 runs (36 atoms, 12 k-points): 27 s (bands at 50 k-points) and 50 s (bands at 73 k-points) on 16 vCPUs (AMD EPYC).", "r²SCAN+SOC single point with band energies (36 atoms, 12 k-points, with a search for the band edges over many further k-points): 33 s on 16 vCPUs (AMD EPYC).", "Together these used 36 vCPU-minutes."]}}